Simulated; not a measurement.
{"formula": "BaLaAgO3", "space_group": "P2_1/m", "property": "refractive index and optical absorption", "method": {"name": "r²SCAN by independent particles, moved to HSE06's gap, without excitons, local fields, phonons or spin–orbit coupling", "program": "dft", "known_error": "In our tests on 54 crystals with direct gaps over 1.2 eV, it missed the refractive index measured below the gap by 3% on average, while Abbe numbers were about a quarter too high, and absorption near the edge was often only half the measured."}, "notes": ["r²SCAN misplaces the f levels of La, so the transitions from or to them are unreliable.", "The remaining notes are on the crystal's structure and ground state.", "r²SCAN puts Cu's and Ag's filled d levels too high, so such a compound's gap is typically 0.8 to 1.5 eV too narrow, and can close."], "structure": {"cell": {"a": 7, "b": 3.85, "c": 9.408, "beta": 104.71}, "sites": [["Ag", "2e", 0.2066, 0.25, 0.0036], ["Ba", "2e", 0.4658, 0.25, 0.6853], ["La", "2e", 0.0314, 0.25, 0.3339], ["O", "2e", 0.151, 0.25, 0.7802], ["O", "2e", 0.299, 0.25, 0.2274], ["O", "2e", 0.799, 0.25, 0.5005]], "relaxed_in": "r²SCAN", "starting_structure": "a calculated one from the Alexandria database"}, "values": {"refractive_index_at_long_wavelengths": 2.01, "electronic_permittivity": 4.03, "refractive_index_at_589_nm": 2.07, "refractive_index_at_589_nm_by_polarisation": {"perpendicular to the ab plane": 2.03, "along b": 2.09, "along a": 2.1}, "birefringence_at_long_wavelengths": 0.047, "birefringence_at_589_nm": 0.062, "abbe_number": 20, "onset_of_direct_absorption_at_1_per_μm_eV": 4.17, "onset_above_band_gap_eV": 0.09, "onset_of_direct_absorption_at_10_per_μm_eV": 4.34, "direct_absorption_at_589_nm_per_μm": 0, "efficiency_of_an_ideal_solar_cell_0.5_μm_thick_by_direct_absorption_percent": 0.0}, "ground_state": {"method": "r²SCAN", "program": "dft", "energy_above_hull_meV_per_atom": 47, "magnetic_order": "none"}, "notes_on_the_results": {"notes": ["Every transition is moved up by 0.90 eV, which makes the least direct gap 4.16 eV, as in HSE06. The band gap in HSE06 is 4.08 eV, and without phonons nothing is absorbed between the two.", "The transition across r²SCAN's least direct gap, at Γ, is allowed: its Kane energy 2|p|²/m is 1.04 eV, as a mean over polarisations.", "Some polarisation reaches 1 per μm at 4.16 eV, and at 4.28 eV all of them do, a spread of 0.12 eV. The first polarisation lies at 19° from a and the last along b, 90° apart.", "Up to 11 eV, the mean ε₂, smoothed, has peaks of 4.9 at 4.9 eV, 4.8 at 6.8 eV and 4.2 at 8.9 eV.", "The onsets share the error of HSE06's gap. In our tests on crystals other than halides to which it gave 4 to 6 eV, HSE06 missed 14 measured band gaps by 0.4 eV on average, nearly always too narrow, and 28 edges of absorption by as much, either way."]}, "run_times": {"this_property": ["HSE06 single point with band energies (12 atoms, 30 k-points, bands at 8 k-points): 26 s on 16 vCPUs (AMD EPYC).", "r²SCAN single point with independent-particle optics, 2 runs (12 atoms, 72 k-points): 23 s (1 k-point for the optics, 57 empty bands) and 11 min (82 empty bands) on 4 vCPUs (AMD EPYC).", "Together these used 53 vCPU-minutes."]}}